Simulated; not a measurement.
{"material": "amorphous SiO₂/largely crystalline HfO₂ with an oxide layer of 50% Sc and 50% Zr", "family": "dipole layers between amorphous silica and largely crystalline hafnia", "design": {"dopant": "Sc", "codopant": "Zr", "share": 50}, "added_cations_1e14_per_cm2": {"Sc": 3.63, "Zr": 3.63}, "method": "Learned potentials made this structure. NEP89 quenched the two films, and PET-MAD relaxed them, and then, with every mass set to 25 u, melted the middle of the stack at 5000 K, held it at 3200 K for 4.5 ps, cooled it to 1400 K in 9 ps and then to 100 K, and relaxed it. r²SCAN at 500 eV (PAW, Γ point, dipole correction) then relaxed it for up to 12 steps, towards 0.12 eV/Å. Atoms tagged 0 stayed where the potentials put them, and those tagged 2 moved as one body. The undoped stacks' and crystalline oxides' values were calculated beforehand in the DFT code, with the same PAW files. A threshold shift is the vacuum step of a blank, which is the same stack with a layer of HfO₂, less this stack's.", "check_against_measurements": "This method missed its check: for six elements, differences between mean shifts were 0.32 V off, where 0.25 was allowed and predicting no change gives 0.44. That supports a large change's direction, and not its size. The other quantities are unchecked. Measured with Sc alone, in other stacks: −0.05 V for a whole film of its oxide, with fixed charge taken out (Adachi et al., ECS Transactions 11(4), 157, 2007). No measured shift was compared for Zr.", "limits": "There is no silicon channel, gate metal or fixed charge, and the layer was put at the interface by hand. The potentials have no explicit long-range electrostatics. PET-MAD's energies favour large dipoles more than r²SCAN's do, so it probably exaggerates differences between layers. The slab's free faces can set its gap. The melt's height is fixed by an assumed volume for each oxide, which the added thickness mostly repeats.", "note": "This is one small glass. Its step scatters from glass to glass by 0.6 to 1.2 V, depending on the layer, so only the mean of many is a prediction. A state's shares are as the DFT code divides it among the atoms, and another division would give other shares.", "zero_of_the_shifts": "The blank only adds HfO₂ to HfO₂, which should shift nothing, yet its vacuum step lies 0.26 ± 0.05 V from that of the stack with no layer, for an unknown cause. So the zero of these shifts is unsure by about that much, and those from the blank were mostly more negative than the measured ones. This layer's mean shift is negative from the blank and positive from the stack with no layer, so the calculation doesn't show which way it moves a threshold.", "threshold_shift_of_all_cells_V": {"mean": -0.01, "standard_error": 0.059, "cells": 127, "mean_from_the_stack_with_no_layer": 0.251}, "r2SCAN": {"vacuum_step_hafnia_less_silica_eV": -1.732, "slab_gap_eV": 3.944, "highest_filled_state_shares": {"O": 0.95, "Si": 0.0, "Hf": 0.04, "Sc": 0.0, "Zr": 0.01}, "lowest_empty_state_shares": {"O": 0.32, "Si": 0.03, "Hf": 0.02, "Sc": 0.11, "Zr": 0.52}, "threshold_shift_V": -0.212, "largest_force_left_eV_per_angstrom": 0.098, "dopants": {"Sc": {"effective_coordination_number": 4.41, "oxygen_bond_angstrom": 2.04, "share_of_its_oxygens_on_Si": 0.57, "share_of_its_oxygens_on_Hf": 0.21}, "Zr": {"effective_coordination_number": 5.1, "oxygen_bond_angstrom": 2.105, "share_of_its_oxygens_on_Si": 0.35, "share_of_its_oxygens_on_Hf": 0.6}}, "Si_O_Si_bridges": 38, "oxygens_on_one_Si": 20, "O_O_bonds": 0}, "structure_from_the_learned_potentials": {"cell_angstrom": [10.5, 10.5, 29.0], "elements": "O O O O O Si Si O Si Si Si Si O O O O O O Si O O O Si O Si Si O Si Si O O O O O O Si O O O O Si O O O O Si Si Si O O O Si Si Si O O O O O O O Si O O O Si O O Si Si O O Hf Hf O Hf Hf O Hf O O O O O Hf O O O O Hf O O Hf Hf Hf Hf Hf O Hf O O Hf Hf O O O O O O O O Hf O O Hf O Hf O O O O O Hf O O Hf O O O O O Hf O O O O Hf O Hf O O O Hf O O O O O O O Sc Sc Sc Zr O Zr Sc Zr O O O O O O O Zr", "tags": "1110001010101101001111000100110001011100111010110101001111011100011100002121211222111211111221211111222121112222222222212111111221222111211212221111111111111111111111", "positions_angstrom": [[7.285, 0.811, 9.686], [1.131, 7.952, 9.583], [10.092, 9.143, 12.918], [3.056, 2.138, 5.304], [9.836, 2.84, 7.596], [6.588, 8.017, 8.553], [7.788, 5.461, 17.606], [6.633, 6.939, 7.349], [2.707, 8.236, 9.327], [5.746, 5.693, 6.861], [6.343, 1.671, 10.682], [9.728, 3.36, 6.042], [9.187, 9.925, 10.582], [3.653, 9.884, 12.907], [7.892, 8.933, 8.399], [8.64, 5.247, 16.18], [4.562, 0.267, 6.471], [6.863, 2.815, 7.537], [7.992, 6.585, 10.854], [2.656, 0.961, 11.077], [8.346, 0.344, 13.081], [6.734, 7.324, 10.065], [1.737, 2.535, 6.137], [1.404, 1.349, 7.214], [3.181, 6.99, 6.717], [0.313, 6.561, 9.847], [0.522, 5.616, 8.546], [4.098, 9.515, 7.338], [9.566, 10.412, 12.074], [2.297, 7.707, 13.093], [2.936, 9.624, 8.489], [5.341, 8.984, 8.227], [10.031, 4.957, 6.167], [0.194, 1.061, 12.143], [1.696, 6.51, 6.316], [1.236, 1.734, 11.075], [3.462, 8.322, 10.74], [1.746, 3.241, 14.438], [3.284, 7.019, 8.351], [5.412, 4.876, 8.222], [0.406, 7.853, 16.423], [1.337, 3.277, 11.321], [4.901, 7.498, 12.759], [1.871, 3.975, 6.906], [6.604, 4.993, 13.303], [6.883, 3.196, 5.942], [3.288, 2.665, 14.579], [7.514, 4.044, 12.278], [3.531, 8.483, 6.215], [7.103, 2.552, 11.835], [0.426, 2.668, 5.182], [3.588, 8.34, 12.362], [5.512, 3.273, 8.337], [0.095, 1.511, 8.169], [9.23, 6.874, 9.868], [7.701, 4.962, 10.953], [0.691, 6.078, 11.368], [5.039, 9.445, 15.428], [6.562, 4.777, 5.812], [3.782, 2.058, 13.151], [5.293, 0.711, 11.42], [8.439, 10.257, 9.167], [9.449, 0.382, 8.071], [4.343, 6.039, 6.137], [8.344, 2.953, 5.334], [3.851, 0.796, 12.15], [5.524, 2.783, 9.849], [8.488, 6.928, 12.41], [0.892, 5.282, 7.007], [4.426, 1.811, 6.095], [4.299, 2.592, 7.518], [5.72, 2.302, 5.247], [7.395, 1.867, 23.388], [4.749, 5.741, 13.629], [2.142, 0.723, 23.808], [0.412, 9.227, 19.406], [3.894, 1.874, 23.388], [4.287, 0.391, 17.745], [7.132, 8.428, 19.622], [2.139, 5.977, 23.816], [0.392, 3.127, 21.809], [9.142, 8.417, 23.757], [5.595, 9.725, 20.153], [7.089, 1.431, 17.913], [3.885, 3.683, 19.684], [5.647, 0.723, 23.811], [4.036, 8.285, 17.707], [0.486, 6.31, 16.984], [9.024, 1.999, 19.546], [5.494, 1.808, 16.717], [2.564, 2.008, 19.603], [0.39, 5.652, 22.001], [3.89, 7.127, 23.386], [5.921, 7.909, 16.366], [9.143, 9.785, 22.279], [3.964, 0.501, 19.685], [7.134, 2.823, 19.672], [5.718, 4.345, 20.252], [4.166, 5.09, 16.811], [0.311, 3.898, 18.089], [9.14, 5.975, 23.818], [0.392, 1.87, 23.389], [5.644, 9.788, 22.283], [4.728, 3.351, 17.734], [5.642, 5.979, 23.815], [2.379, 9.677, 20.087], [9.043, 9.375, 20.105], [1.913, 4.409, 20.178], [7.395, 0.402, 21.99], [5.642, 3.165, 23.763], [9.143, 3.162, 23.771], [2.141, 9.791, 22.279], [2.139, 8.418, 23.751], [0.391, 8.378, 21.798], [7.393, 7.124, 23.388], [0.391, 0.405, 21.993], [9.142, 4.534, 22.296], [7.402, 3.125, 21.81], [5.638, 8.419, 23.757], [7.595, 3.996, 18.182], [3.893, 8.379, 21.799], [0.372, 0.713, 18.556], [0.115, 5.725, 19.075], [10.245, 8.757, 17.595], [4.468, 6.558, 15.448], [3.387, 9.794, 16.293], [8.742, 0.157, 15.76], [7.397, 8.374, 21.801], [3.891, 5.651, 22.002], [8.637, 6.45, 18.616], [3.896, 0.405, 21.995], [5.642, 4.539, 22.293], [2.144, 3.164, 23.763], [3.494, 1.403, 15.632], [9.548, 4.461, 20.235], [4.368, 3.835, 15.044], [0.39, 7.126, 23.385], [5.66, 7.132, 19.822], [0.485, 2.703, 19.728], [9.141, 0.718, 23.809], [7.024, 8.802, 17.707], [7.394, 5.651, 22.002], [2.139, 4.538, 22.292], [3.894, 3.127, 21.806], [5.278, 1.947, 19.884], [3.716, 5.614, 18.743], [1.327, 7.325, 19.435], [9.706, 2.559, 16.059], [8.716, 3.84, 13.372], [1.776, 8.637, 16.008], [8.583, 9.212, 14.464], [1.46, 4.541, 12.691], [8.412, 1.92, 14.475], [9.147, 1.207, 17.494], [6.301, 5.992, 17.165], [0.51, 4.314, 16.0], [0.442, 7.366, 13.025], [3.771, 7.484, 19.546], [9.947, 7.766, 15.057], [3.321, 4.977, 12.672], [0.542, 1.525, 9.666], [2.337, 4.562, 16.576], [0.122, 5.5, 14.144], [7.32, 7.587, 14.908], [6.659, 2.076, 15.186], [8.505, 5.926, 14.3]]}, "structure_after_r2SCAN": {"cell_angstrom": [10.5, 10.5, 29.0], "elements": "O O O O O Si Si O Si Si Si Si O O O O O O Si O O O Si O Si Si O Si Si O O O O O O Si O O O O Si O O O O Si Si Si O O O Si Si Si O O O O O O O Si O O O Si O O Si Si O O Hf Hf O Hf Hf O Hf O O O O O Hf O O O O Hf O O Hf Hf Hf Hf Hf O Hf O O Hf Hf O O O O O O O O Hf O O Hf O Hf O O O O O Hf O O Hf O O O O O Hf O O O O Hf O Hf O O O Hf O O O O O O O Sc Sc Sc Zr O Zr Sc Zr O O O O O O O Zr", "tags": "1110001010101101001111000100110001011100111010110101001111011100011100002121211222111211111221211111222121112222222222212111111221222111211212221111111111111111111111", "positions_angstrom": [[7.293, 0.797, 9.667], [1.115, 7.97, 9.557], [10.157, 9.149, 12.866], [3.056, 2.138, 5.304], [9.836, 2.84, 7.596], [6.588, 8.017, 8.553], [7.77, 5.395, 17.475], [6.633, 6.939, 7.349], [2.696, 8.235, 9.313], [5.746, 5.693, 6.861], [6.318, 1.628, 10.644], [9.728, 3.36, 6.042], [9.225, 9.896, 10.539], [3.668, 9.825, 12.895], [7.892, 8.933, 8.399], [8.64, 5.166, 16.062], [4.562, 0.267, 6.471], [6.863, 2.815, 7.537], [7.994, 6.565, 10.811], [2.584, 0.819, 11.06], [8.293, 0.26, 12.964], [6.724, 7.307, 10.053], [1.737, 2.535, 6.137], [1.404, 1.349, 7.214], [3.181, 6.99, 6.717], [0.296, 6.582, 9.814], [0.522, 5.616, 8.546], [4.098, 9.515, 7.338], [9.581, 10.395, 12.024], [2.335, 7.624, 13.068], [2.936, 9.624, 8.489], [5.341, 8.984, 8.227], [10.031, 4.957, 6.167], [0.136, 1.115, 12.138], [1.696, 6.51, 6.316], [1.231, 1.7, 11.06], [3.451, 8.306, 10.719], [1.744, 3.186, 14.302], [3.284, 7.019, 8.351], [5.412, 4.876, 8.222], [0.375, 7.793, 16.299], [1.428, 3.238, 11.248], [4.94, 7.454, 12.68], [1.871, 3.975, 6.906], [6.624, 4.946, 13.213], [6.883, 3.196, 5.942], [3.286, 2.616, 14.442], [7.527, 3.991, 12.204], [3.531, 8.483, 6.215], [7.082, 2.5, 11.799], [0.426, 2.668, 5.182], [3.61, 8.283, 12.332], [5.512, 3.273, 8.337], [0.095, 1.511, 8.169], [9.215, 6.881, 9.815], [7.743, 4.928, 10.894], [0.67, 6.081, 11.32], [5.059, 9.416, 15.304], [6.562, 4.777, 5.812], [3.788, 2.015, 13.02], [5.257, 0.634, 11.318], [8.446, 10.25, 9.153], [9.449, 0.382, 8.071], [4.343, 6.039, 6.137], [8.344, 2.953, 5.334], [3.832, 0.711, 12.08], [5.51, 2.773, 9.845], [8.491, 6.938, 12.348], [0.892, 5.282, 7.007], [4.426, 1.811, 6.095], [4.299, 2.592, 7.518], [5.72, 2.302, 5.247], [7.431, 1.779, 23.203], [4.749, 5.674, 13.502], [2.178, 0.635, 23.622], [0.45, 9.14, 19.261], [3.931, 1.786, 23.203], [4.282, 0.31, 17.582], [7.183, 8.304, 19.439], [2.176, 5.889, 23.63], [0.428, 3.039, 21.624], [9.178, 8.329, 23.572], [5.637, 9.642, 19.978], [7.146, 1.33, 17.764], [3.927, 3.61, 19.494], [5.683, 0.635, 23.626], [4.021, 8.224, 17.54], [0.451, 6.251, 16.855], [9.08, 1.912, 19.348], [5.539, 1.698, 16.609], [2.606, 1.929, 19.443], [0.426, 5.564, 21.816], [3.926, 7.039, 23.2], [5.899, 7.846, 16.225], [9.179, 9.696, 22.094], [4.007, 0.416, 19.523], [7.188, 2.731, 19.505], [5.75, 4.259, 20.072], [4.157, 5.025, 16.647], [0.34, 3.81, 17.926], [9.176, 5.887, 23.633], [0.428, 1.782, 23.203], [5.68, 9.7, 22.097], [4.729, 3.271, 17.54], [5.678, 5.891, 23.63], [2.42, 9.581, 19.915], [9.073, 9.308, 19.933], [1.925, 4.342, 19.991], [7.431, 0.314, 21.805], [5.678, 3.077, 23.577], [9.179, 3.074, 23.586], [2.178, 9.703, 22.094], [2.175, 8.33, 23.566], [0.428, 8.29, 21.613], [7.429, 7.036, 23.202], [0.428, 0.317, 21.808], [9.178, 4.446, 22.111], [7.438, 3.037, 21.624], [5.675, 8.331, 23.572], [7.577, 3.92, 18.026], [3.929, 8.291, 21.614], [0.441, 0.621, 18.422], [0.16, 5.621, 18.92], [10.206, 8.715, 17.457], [4.45, 6.512, 15.308], [3.377, 9.748, 16.118], [8.696, 0.058, 15.598], [7.433, 8.286, 21.616], [3.927, 5.563, 21.817], [8.611, 6.389, 18.486], [3.932, 0.317, 21.81], [5.678, 4.451, 22.108], [2.18, 3.076, 23.578], [3.486, 1.362, 15.496], [9.55, 4.381, 20.059], [4.338, 3.823, 14.862], [0.427, 7.038, 23.2], [5.686, 7.054, 19.647], [0.54, 2.596, 19.545], [9.177, 0.63, 23.624], [7.025, 8.743, 17.548], [7.43, 5.563, 21.816], [2.176, 4.45, 22.106], [3.93, 3.039, 21.621], [5.315, 1.87, 19.668], [3.736, 5.543, 18.582], [1.34, 7.249, 19.254], [9.718, 2.432, 15.937], [8.735, 3.783, 13.284], [1.74, 8.583, 15.878], [8.528, 9.124, 14.306], [1.48, 4.539, 12.577], [8.4, 1.838, 14.372], [9.192, 1.028, 17.349], [6.291, 5.927, 17.019], [0.503, 4.215, 15.851], [0.462, 7.352, 12.989], [3.798, 7.415, 19.376], [9.912, 7.696, 14.939], [3.339, 4.97, 12.494], [0.504, 1.514, 9.669], [2.318, 4.544, 16.423], [0.128, 5.445, 14.042], [7.302, 7.504, 14.794], [6.63, 2.024, 15.042], [8.51, 5.862, 14.202]]}, "run_times": ["melt and quench of 2 cells with the learned potential PET-MAD, 64 runs (166 atoms): 2,042 to 5,586 s each on 4 vCPUs (AMD EPYC, Intel Xeon).", "r²SCAN relaxation, 128 runs (166 atoms): 121 to 901 s each on 16 vCPUs (AMD EPYC, Intel Xeon).", "HSE06 single point, 4 runs (166 atoms): 577 to 1,641 s each on 16 vCPUs (AMD EPYC, Intel Xeon)."]}